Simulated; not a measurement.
{"formula": "VOF", "space_group": "Ama2", "property": "relaxed structure and formation energy", "method": {"name": "r²SCAN+U (U = 1 eV on V)", "program": "dft", "known_error": "On oxides and halides with a U in our tests, it missed measured formation enthalpies by 0.03 eV per atom and volumes by 1% on average. Its competing phases and elements may have used any of our builds. Put on one zero, their energies agreed within 0.13 meV per atom in nine of ten, but about one magnetic run in fifty ended in another state."}, "notes": ["A learned potential took the relaxation's first steps, and DFT finished it. No distortion of lower symmetry was looked for, except any that an order of spins or orbitals brings, so the crystal may be unstable against one.", "The hull is built from a list of measured and predicted phases of these elements, in the same method. Most of those were relaxed by a learned potential and then loosely by DFT, which in a few left the potential's cell as it was.", "The energies of the metals with a U, and of O₂, F₂ and Cl₂, each have a shift that is fitted to measured formation enthalpies.", "In our tests on fluorides of Cr and Co, the method favoured the metal's higher valence by about 0.2 eV per metal atom, which bears on the energy above the hull.", "A label such as V1 counts that element's sites, in the structure's order.", "The formation energy is relative to V's fitted energy, O₂'s fitted energy and F₂'s fitted energy.", "The relaxed crystal is itself among the listed phases, one from the Materials Project.", "In our tests on oxides, the gap in r²SCAN with a U missed measured ones by 0.5 eV on average, and was about as often too wide as too narrow.", "r²SCAN+U can choose the wrong magnetic order, or give one to a crystal that really has none."], "caution": "Some of these results are doubtful; see the notes after them.", "structure": {"cell": {"a": 12.301, "b": 6.564, "c": 6.537}, "sites": [["V", "4a", 0, 0, 0], ["V", "4b", 0.25, 0.0073, 0.0604], ["V", "8c", 0.1244, 0.4687, 0.0302], ["O", "4a", 0, 0, 0.7125], ["O", "4b", 0.25, 0.4923, 0.8461], ["O", "8c", 0.1243, 0.1829, 0.0295], ["F", "4a", 0, 0, 0.3208], ["F", "4b", 0.25, 0.4757, 0.2415], ["F", "8c", 0.1255, 0.2905, 0.5286]], "relaxed_in": "r²SCAN+U (U = 1 eV on V)", "before_relaxation": {"source": "a calculated one from the Alexandria database", "space_group": "Ama2", "cell": {"a": 12.509, "b": 6.691, "c": 6.663}, "sites": [["V", "4a", 0, 0, 0], ["V", "4b", 0.25, 0.0062, 0.0594], ["V", "8c", 0.1244, 0.4692, 0.0296], ["O", "4a", 0, 0, 0.711], ["O", "4b", 0.25, 0.4912, 0.8467], ["O", "8c", 0.1239, 0.1822, 0.0288], ["F", "4a", 0, 0, 0.3202], ["F", "4b", 0.25, 0.4766, 0.2409], ["F", "8c", 0.1257, 0.2903, 0.5284]]}}, "values": {"formation_energy_eV_per_atom": -2.839, "energy_above_hull_meV_per_atom": 8, "band_gap_eV": 0.71, "gap_is_direct": false, "least_direct_gap_eV": 0.73, "density_g_per_cm3": 4.33, "volume_Å3_per_atom": 11.0, "magnetic_order": "ferromagnetic", "kind_of_order_is_decided_in_this_method": true, "net_moment_μB_per_formula_unit": 2.0, "dimensions_of_bonding": 3, "is_polar": true, "nearest_neighbours_Å": {"V–O": 1.87, "V–F": 2.06}, "neighbours": {"V1, V2 and V3": "3 O at 1.87 to 1.96 Å and 3 F at 2.06 to 2.11 Å [VO₃F₃ octahedron, angles 79 to 106°]", "O1, O2 and O3": "3 V at 1.87 to 1.96 Å", "F1, F2 and F3": "3 V at 2.06 to 2.11 Å"}, "shortest_distances_of_other_pairs_Å": {"V–V": 3.09}, "lowest_mixture_of_other_formulas": [{"formula": "V2O3", "space_group": "C2/c", "share_of_atoms": 0.556, "formation_energy_eV_per_atom": -2.517, "structure_is_from": "the Materials Project"}, {"formula": "VF3", "space_group": "R-3c", "share_of_atoms": 0.444, "formation_energy_eV_per_atom": -3.192}], "energy_above_that_mixture_meV_per_atom": -22}, "measured": ["Measured on VOF (rutile, P42/mnm): density 4.41 g/cm³ (X-ray density, X-ray cell)."], "notes_on_the_results": {"notes": ["Through its 3 O and 3 F, each V shares edges with 2 V, and corners with 8 V (V–O/F–V 126 to 133°).", "The crystal lies 8 meV per atom above another structure of this formula, one from our own calculations in space group Pmn2_1. That structure has a formation energy of −2.847 eV per atom and 11.0 Å³ per atom, and is listed with 6 atoms in its primitive cell. On its own mesh of k-points, that structure's gap is 0.7 eV in r²SCAN+U (a full calculation may find another magnetic order, and a gap that differs by about 1 eV).", "Occupations of the d shells' natural orbitals, out of 1 for each spin, with U = 1 eV on V: V1, majority 0.98 × 2, 0.31, 0.19, 0.17 and minority 0.22, 0.14, 0.11, 0.06 × 2; V2, majority 0.98, 0.95, 0.27, 0.23, 0.16 and minority 0.20, 0.18, 0.10, 0.08, 0.06; V3, majority 0.98 × 2, 0.31, 0.20, 0.17 and minority 0.22, 0.14, 0.11, 0.06 × 2.", "The electrons with a U may settle in several states, and this is the lowest that a search found in this cell.", "The band gap is indirect, from Γ to a point near k = (0.5, 0.15, 0.2). Both edges of the gap belong to the majority spin. The least direct gap within one spin lies at Γ. Here k is in the reciprocal axes of the conventional cell."]}, "run_times": {"relaxation_and_ground_state": ["The learned potential PET-OMat, first guess at the structure, which DFT may not use (24 atoms): 14 s on 4 vCPUs (AMD EPYC).", "r²SCAN+U single point, 5 runs (24 atoms): from 18 s (18 k-points, spin-polarised, light settings) to 40 s (32 k-points, spin-polarised) on 4 vCPUs (AMD EPYC), summing to 2.2 min.", "r²SCAN+U single point, 17 runs (spin-polarised): from 17 s (24 atoms, 100 k-points, light settings) to 83 s (24 atoms, 144 k-points) on 16 vCPUs (AMD EPYC), summing to 8.9 min.", "r²SCAN+U search for the lowest filling of the orbitals, 2 runs (24 atoms, 16 k-points, spin-polarised, light settings): 29 to 99 s each on 4 vCPUs (AMD EPYC).", "r²SCAN+U relaxation, 3 runs (spin-polarised): from 33 s (24 atoms, 72 k-points, 5 steps) to 2.9 min (24 atoms, 100 k-points, 9 steps) on 16 vCPUs (AMD EPYC), summing to 4.1 min.", "r²SCAN+U single point with band energies, 3 runs (24 atoms, 144 k-points, spin-polarised): from 21 s (bands at 10 k-points) to 47 s (bands at 99 k-points) on 16 vCPUs (AMD EPYC), summing to 95 s.", "Together these used 4.2 vCPU-hours."]}}